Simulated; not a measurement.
{"formula": "Na2MnRh2Se6", "space_group": "C2/m", "property": "relaxed structure and formation energy", "method": {"name": "r²SCAN", "program": "dft", "known_error": "On compounds other than oxides and halides in our tests, it missed measured formation enthalpies by 0.06 eV per atom and volumes by 1.6% on average. Its competing phases and elements may have used any of our builds. Put on one zero, their energies agreed within 0.13 meV per atom in nine of ten, but about one magnetic run in fifty ended in another state."}, "notes": ["A learned potential took the relaxation's first steps, and DFT finished it. No distortion of lower symmetry was looked for, except any that an order of spins or orbitals brings, so the crystal may be unstable against one.", "The hull is built from a list of measured and predicted phases of these elements, in the same method. Most of those were relaxed by a learned potential and then loosely by DFT, which in a few left the potential's cell as it was.", "In our tests the cohesive energies of 22 transition metals missed by 0.4 eV per atom on average, and a compound carries its elements' errors in proportion.", "A label such as Se1 counts that element's sites, in the structure's order.", "Our list of phases has no other structure of this formula, so none was compared.", "Its gap is called direct or indirect in the zone of the magnetic cell, which is twice as large as the crystal's primitive cell and folds its bands.", "r²SCAN can choose the wrong magnetic order, or give one to a crystal that really has none."], "caution": "Some of these results are doubtful; see the notes after them.", "structure": {"cell": {"a": 6.398, "b": 11.099, "c": 7.16, "beta": 107.42}, "sites": [["Na", "4g", 0, 0.1656, 0], ["Mn", "2c", 0, 0, 0.5], ["Rh", "4h", 0, 0.3322, 0.5], ["Se", "4i", 0.2675, 0, 0.3066], ["Se", "8j", 0.231, 0.1667, 0.692]], "relaxed_in": "r²SCAN", "before_relaxation": {"source": "a calculated one from the Alexandria database", "space_group": "C2/m", "cell": {"a": 6.453, "b": 11.178, "c": 7.221, "beta": 107.58}, "sites": [["Na", "4g", 0, 0.1663, 0], ["Mn", "2c", 0, 0, 0.5], ["Rh", "4h", 0, 0.3321, 0.5], ["Se", "4i", 0.2655, 0, 0.3095], ["Se", "8j", 0.2299, 0.1657, 0.6896]]}}, "values": {"formation_energy_eV_per_atom": -0.803, "energy_above_hull_meV_per_atom": 23, "cohesive_energy_eV_per_atom": 3.66, "band_gap_eV": 0.59, "gap_is_direct": false, "least_direct_gap_eV": 0.66, "density_g_per_cm3": 5.34, "volume_Å3_per_atom": 22.05, "magnetic_order": "antiferromagnetic", "kind_of_order_is_decided_in_this_method": true, "net_moment_μB_per_formula_unit": 0.0, "dimensions_of_bonding": 3, "is_polar": false, "nearest_neighbours_Å": {"Mn–Se": 2.5, "Rh–Se": 2.5, "Na–Se": 2.98}, "neighbours": {"Na": "6 Se (2 at 2.98 and 4 at 3.00 Å) [NaSe₆ octahedron, angles 76 to 104°]", "Mn": "6 Se (2 at 2.50 and 4 at 2.51 Å) [MnSe₆ octahedron, angles 85 to 95°]", "Rh": "6 Se (4 at 2.50 and 2 at 2.52 Å) [RhSe₆ octahedron, angles 85 to 95°]", "Se1": "1 Mn at 2.50 Å, 2 Rh at 2.52 Å and 2 Na at 2.98 Å", "Se2": "2 Rh at 2.50 Å, 1 Mn at 2.51 Å and 2 Na at 3.00 Å"}, "shortest_distances_of_other_pairs_Å": {"Na–Na": 3.68, "Rh–Rh": 3.68, "Mn–Rh": 3.69}, "lowest_mixture_of_other_formulas": [{"formula": "NaRh4Se8", "space_group": "Cm", "share_of_atoms": 0.498, "formation_energy_eV_per_atom": -0.628, "structure_is_by_analogy": true}, {"formula": "Na2MnSe2", "space_group": "Ibam", "share_of_atoms": 0.263, "formation_energy_eV_per_atom": -1.19, "structure_is_by_analogy": true}, {"formula": "Na2Mn2Se3", "space_group": "C2/c", "share_of_atoms": 0.134, "formation_energy_eV_per_atom": -1.138, "structure_is_from": "the Materials Project"}, {"formula": "Rh3Se8", "space_group": "R-3", "share_of_atoms": 0.105, "formation_energy_eV_per_atom": -0.457, "structure_is_from": "the Materials Project"}], "energy_above_that_mixture_meV_per_atom": 23}, "notes_on_the_results": {"notes": ["Through its 6 Se, Na shares edges with 3 Na, 2 Mn and 4 Rh, and corners with 2 Mn and 4 Rh. Through its 6 Se, Mn shares edges with 4 Na and 6 Rh, and corners with 4 Na. Through its 6 Se, Rh shares edges with 4 Na, 3 Mn and 3 Rh, and corners with 4 Na.", "The formation energy is relative to bcc Na, antiferromagnetic δ-Mn (lower in r²SCAN than its usual form), fcc Rh and trigonal Se.", "Without a U, the gap in r²SCAN of a compound with moments on an open d shell can be several times too narrow."]}, "run_times": {"relaxation_and_ground_state": ["The learned potential PET-OMat, first guess at the structure, which DFT may not use (11 atoms): 8 s on 4 vCPUs (AMD EPYC).", "r²SCAN single point, 6 runs (11 atoms, spin-polarised): from 22 s (36 k-points) to 41 s (90 k-points, light settings) on 4 vCPUs (Intel Xeon), summing to 3.4 min.", "r²SCAN single point, 9 runs (spin-polarised): from 14 s (11 atoms, 180 k-points) to 37 s (22 atoms, 48 k-points, light settings) on 16 vCPUs (Intel Xeon), summing to 3.9 min.", "r²SCAN relaxation (11 atoms, 100 k-points, spin-polarised, 5 steps): 28 s on 16 vCPUs (Intel Xeon).", "r²SCAN single point with band energies, 3 runs (22 atoms, 90 k-points, spin-polarised): from 59 s (bands at 15 k-points) to 2.6 min (bands at 153 k-points) on 16 vCPUs (Intel Xeon), summing to 4.7 min.", "Together these used 2.6 vCPU-hours."]}}